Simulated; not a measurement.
{"formula": "MnCo3", "space_group": "P-6m2", "property": "Bader charges", "method": {"name": "r²SCAN, with Bader's analysis of the density", "program": "our DFT code", "known_error": "In our tests on over 100 crystals, our DFT code's and VASP's mean charges of an element differed by 0.01 e in the median, and by about 0.3 e at most, in perchlorates, where our DFT code's match a calculation with all the electrons."}, "notes": ["Sites are numbered by element in the order of the structure's list, and are given only where an element's atoms differ by 0.05 e or more.", "A Bader charge is not an oxidation state: in a salt it's usually smaller, and in an alloy it also counts how the atoms share the space.", "Our own script averages the atoms' charges, and gives any maximum of the density on a bond between two like atoms of a non-metal or metalloid to those atoms.", "Electrons between the atoms, as in an electride, count as an atom's unless the density has a maximum there.", "The remaining notes are on the crystal's structure and ground state.", "r²SCAN puts the magnetic metals Cr, Fe and Co too low in energy beside many of their compounds, so one that has been made can seem unstable, most of all where that element is among its competing phases.", "r²SCAN can give a metal moments that are too large, or that the real one lacks, and can choose the wrong order."], "caution": "The crystal's structure or ground state is in some doubt; see the notes after the results.", "structure": {"cell": {"a": 2.564, "c": 8.103}, "sites": [["Mn", "1a", 0, 0, 0], ["Co", "1b", 0, 0, 0.5], ["Co", "2h", "1/3", "2/3", 0.2607]], "relaxed_in": "r²SCAN", "starting_structure": "a calculated one from the Alexandria database"}, "values": {"mean_charges_e": {"Mn": 0.26, "Co": -0.09}, "charges_of_unlike_sites_e": {"Co1": 0.0, "Co2": -0.13}, "mean_basin_volumes_Å3": {"Mn": 11.6, "Co": 11.5}}, "ground_state": {"method": "r²SCAN", "program": "our DFT code", "energy_above_hull_meV_per_atom": 199, "magnetic_order": "ferromagnetic"}, "notes_on_the_results": {"notes": ["The remaining notes are on the crystal's structure and ground state.", "Another structure of this formula, one from the Materials Project in space group Pm-3m, lies 105 meV per atom below the crystal."]}, "run_times": {"this_property": ["Our DFT code, r²SCAN single point with Bader charges (4 atoms, 6,084 k-points, spin-polarised): 70 s on 4 vCPUs (AMD EPYC)."]}}